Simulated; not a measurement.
{"formula": "LaMgInTe3", "space_group": "Cmcm", "property": "phonon spectrum", "method": {"name": "harmonic phonons by finite displacements in r²SCAN+rVV10", "program": "Our DFT code for the forces and phonopy 4.13 for the interpolation, with our own scripts for the force constants and sums", "known_error": "In our tests of r²SCAN, 11 of 136 crystals with a measured structure had an imaginary mode, and in 7 crystals whose lowest mode was at 20i to 73i cm⁻¹, VASP's lay within 9 cm⁻¹ of it."}, "notes": ["The force constants are from frozen waves at 6 distinct wavevectors, on a superlattice that is at least 9 Å across.", "The LO–TO splitting is from Born charges and ε∞ found by perturbation theory in our DFT code with r²SCAN.", "The optical frequencies at Γ are without the shift of the longitudinal modes.", "The zone's boundary is listed only where a wave doubles the cell.", "The dispersion's lines are in the reciprocal axes of the conventional cell, and run from Γ up to the wave that doubles the primitive cell. A point with * is interpolated, which is least sure for the lowest branches, and can make a real mode imaginary. At ζ = 0 the longitudinal modes have their shift for that direction. On a superlattice under 10 Å across, a low mode with * can be off by half or more, as one was in our test of HfVGe.", "A negative frequency is an imaginary one.", "Wavevectors q are in the reciprocal axes of the conventional cell. After ≡ comes the shortest equivalent one.", "The values leave out spin–orbit coupling.", "The remaining notes are on the crystal's structure and ground state.", "The gap in r²SCAN+rVV10 is typically 20 to 30% too narrow, by our tests."], "caution": "Some of these results are doubtful; see the notes after them.", "structure": {"cell": {"a": 4.605, "b": 14.838, "c": 12.222}, "sites": [["La", "4a", 0, 0, 0], ["Mg", "4c", 0, 0.4668, 0.25], ["In", "4c", 0, 0.758, 0.25], ["Te", "4c", 0, 0.0789, 0.25], ["Te", "8f", 0, 0.3583, 0.0663]], "relaxed_in": "r²SCAN+rVV10", "starting_structure": "a calculated one from the Open Quantum Materials Database"}, "values": {"has_imaginary_modes": true, "most_imaginary_frequency_cm-1": -16, "most_imaginary_at": "q = (1, 0, 0) ≡ (0, 1, 0)", "highest_frequency_cm-1": 280, "optical_frequencies_at_gamma_cm-1": [14, 18, 21, 34, 35, 42, 44, 55, 61, 64, 65, 65, 74, 81, 88, 89, 95, 98, 100, 108, 108, 109, 112, 118, 119, 124, 143, 220, 220, 243, 253, 272, 278], "highest_longitudinal_frequency_at_gamma_cm-1": 279, "frequencies_at_zone_boundary_cm-1": {"q = (1, 0, 0) ≡ (0, 1, 0)": [-16, 21, 22, 22, 29, 30, 39, 41, 43, 46, 46, 57, 59, 64, 69, 71, 83, 86, 87, 93, 104, 104, 109, 109, 111, 115, 118, 118, 127, 141, 219, 220, 246, 262, 274, 276], "q = (0, 0, 1/2)": [6, 6, 18, 18, 30, 30, 33, 33, 51, 51, 55, 55, 65, 65, 70, 70, 83, 83, 88, 88, 98, 98, 109, 109, 110, 110, 125, 125, 147, 147, 220, 220, 248, 248, 279, 279], "q = (1/2, 1/2, 0)": [15, 16, 31, 35, 39, 43, 51, 51, 52, 55, 55, 60, 66, 72, 77, 83, 83, 85, 90, 93, 100, 107, 111, 111, 112, 115, 115, 117, 129, 138, 232, 233, 237, 245, 271, 280], "q = (1, 0, 1/2) ≡ (0, 1, 1/2)": [16, 16, 21, 21, 38, 38, 38, 38, 45, 45, 51, 51, 60, 60, 68, 68, 86, 86, 87, 87, 99, 99, 109, 109, 109, 109, 127, 127, 135, 135, 220, 220, 253, 253, 275, 275], "q = (1/2, 1/2, 1/2)": [16, 16, 34, 34, 43, 43, 50, 50, 54, 54, 59, 59, 74, 74, 77, 77, 81, 81, 89, 89, 101, 101, 112, 112, 113, 113, 121, 121, 134, 134, 232, 232, 241, 241, 276, 276]}, "dispersion_cm-1": {"(ζ, 0, 0)": {"ζ = 0": [0, 0, 0, 14, 18, 34, 35, 42, 42, 44, 55, 61, 64, 65, 65, 74, 81, 88, 89, 95, 98, 100, 108, 109, 112, 118, 119, 124, 141, 143, 220, 234, 243, 253, 272, 278], "ζ = 1/2*": [12, 19, 34, 35, 39, 41, 50, 50, 51, 56, 56, 60, 66, 72, 77, 81, 83, 87, 91, 93, 100, 107, 111, 111, 112, 115, 115, 117, 129, 138, 232, 232, 237, 245, 271, 280], "ζ = 1": [-16, 21, 22, 22, 29, 30, 39, 41, 43, 46, 46, 57, 59, 64, 69, 71, 83, 86, 87, 93, 104, 104, 109, 109, 111, 115, 118, 118, 127, 141, 219, 220, 246, 262, 274, 276]}, "(0, ζ, 0)": {"ζ = 0": [0, 0, 0, 14, 18, 21, 34, 35, 42, 44, 56, 64, 65, 65, 74, 75, 81, 88, 89, 95, 98, 100, 108, 109, 112, 114, 118, 119, 124, 149, 220, 220, 243, 262, 272, 278], "ζ = 1/2*": [-7, 16, 17, 21, 24, 25, 28, 40, 42, 45, 53, 60, 61, 64, 72, 73, 82, 87, 88, 94, 100, 102, 109, 109, 111, 115, 118, 118, 126, 145, 220, 220, 244, 262, 273, 277], "ζ = 1": [-16, 21, 22, 22, 29, 30, 39, 41, 43, 46, 46, 57, 59, 64, 69, 71, 83, 86, 87, 93, 104, 104, 109, 109, 111, 115, 118, 118, 127, 141, 219, 220, 246, 262, 274, 276]}, "(0, 0, ζ)": {"ζ = 0": [0, 0, 0, 17, 18, 21, 34, 42, 44, 49, 55, 61, 64, 65, 65, 74, 82, 88, 89, 95, 98, 100, 108, 108, 109, 112, 119, 123, 143, 151, 220, 220, 243, 253, 278, 279], "ζ = 1/4*": [-2, 12, 12, 18, 23, 23, 34, 40, 44, 50, 54, 60, 65, 65, 66, 73, 82, 88, 89, 90, 98, 99, 108, 109, 109, 112, 122, 124, 144, 150, 220, 220, 244, 251, 278, 279], "ζ = 1/2": [6, 6, 18, 18, 30, 30, 33, 33, 51, 51, 55, 55, 65, 65, 70, 70, 83, 83, 88, 88, 98, 98, 109, 109, 110, 110, 125, 125, 147, 147, 220, 220, 248, 248, 279, 279]}}, "density_of_states": {"bin_width_cm-1": 20, "percent_of_modes": [5, 10, 18, 11, 15, 15, 8, 1, 0, 0, 0, 7, 4, 6], "percent_imaginary": 0.2}, "mean_frequency_cm-1": null, "zero_point_energy_meV_per_atom": null, "vibrational_entropy_J_per_K_mol_atoms": null, "isochoric_heat_capacity_J_per_K_mol_atoms": null}, "ground_state": {"method": "r²SCAN+rVV10", "program": "our DFT code", "energy_above_hull_meV_per_atom": 130, "magnetic_order": "none"}, "notes_on_the_results": {"notes": ["There are imaginary modes at 1 of the 6 wavevectors that were calculated. The lowest calculated mode is 16i cm⁻¹ at the zone-boundary point q = (1, 0, 0) ≡ (0, 1, 0). It has 43% of its kinetic energy on In, 41% on Te and 15% on La, and moves the atoms mostly along c. In moves furthest. So the crystal would probably distort at 0 K, unless zero-point motion prevents it. Heat can make such a structure stable, which harmonic phonons can't show.", "The sums over the modes don't count as values, since they need every mode to be real. With every imaginary mode, which is 0.2% of all, taken as a real one of the same size, the sums over the zone give a mean frequency of 104 cm⁻¹, a zero-point energy of 19.4 meV per atom, and at 298 K an entropy of 48.6 and a heat capacity of 24.2 J/(K·mol of atoms). The lowest gap in the spectrum runs from 151 to 219 cm⁻¹."]}, "run_times": {"this_property": ["Our DFT code, r²SCAN+rVV10 single point, 55 runs: from 11 s (12 atoms, 64 k-points) to 62 s (24 atoms, 32 k-points) on 16 vCPUs, summing to 26 min.", "Our DFT code, r²SCAN DFPT permittivity and Born charges with their ground state (12 atoms, 48 k-points, further k-points of its own for the field's response): 33 s on 16 vCPUs (AMD EPYC).", "phonopy, phonon spectrum and thermal properties from given force constants (12 atoms): 2 s on 4 vCPUs (AMD EPYC).", "phonopy, phonon density of states from given force constants (12 atoms): 2 s on 4 vCPUs (AMD EPYC).", "phonopy, phonon dispersion from given force constants (12 atoms): 2 s on 4 vCPUs (AMD EPYC).", "Together these used 7.0 vCPU-hours."]}}